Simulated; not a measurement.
{"formula": "Ba2LaNbO6", "space_group": "C2/m", "property": "point defect", "of": {"defect": "Zr on La's site"}, "method": {"name": "HSE06 supercell at one k-point, with the atoms held where r²SCAN left them after a search in PBEsol, and corrected for its size", "program": "VASP 6.6.1, with our DFT code for the band gap and the permittivities, and pydefect 0.10.1 for the correction"}, "notes": ["Charges from +2 to −1 were calculated, in a supercell of 60 atoms whose images lie 10.5 Å apart. There, at one mean-value k-point, away from Γ, VASP relaxed twelve defect structures with PBEsol, and then, with r²SCAN, the best at each charge that the defect held. A relaxation stops, often at its first step in the second functional, once it is predicted to gain under 4 meV more in the first or 8 meV in the second, and that gain is counted. One that runs out of steps may have up to 50 meV left. The size correction (after Kumagai and Oba) uses a static permittivity of 35 to 61 by axis.", "Only the nearest neighbours are listed, so longer bonds may be left out.", "In such a compound of Nb, HSE06's gap may be too wide as well as too narrow, and the levels' depths err with it.", "The remaining notes are on the crystal's structure and ground state.", "In a wide-gap oxide of Ti, V, Nb, Ta, Mo or W, the gap in r²SCAN is typically 0 to 15% below the measured edge of absorption, by our tests."], "caution": "Some of these results are doubtful; see the notes after them.", "structure": {"cell": {"a": 10.529, "b": 6.092, "c": 6.171, "beta": 125.13}, "sites": [["Ba", "4i", 0.2478, 0, 0.7407], ["La", "2a", 0, 0, 0], ["Nb", "2d", 0, 0.5, 0.5], ["O", "4i", 0.2738, 0, 0.2012], ["O", "8j", 0.0402, 0.2687, 0.3152]], "relaxed_in": "r²SCAN", "starting_structure": "a measured one from the Crystallography Open Database"}, "values": {"host_band_gap_eV": 4.58, "stable_charges": null, "transition_levels": [{"charges": "+2/+1", "above_valence_band_eV": 0.57, "below_conduction_band_eV": 4.01}, {"charges": "+1/0", "above_valence_band_eV": null, "below_conduction_band_eV": null}]}, "ground_state": {"method": "r²SCAN", "program": "our DFT code", "energy_above_hull_meV_per_atom": 0, "magnetic_order": "none"}, "notes_on_the_results": {"notes": ["VASP then ran HSE06 on three of the defect's structures and on the perfect cell, with the atoms held. Those are the states that were stable in r²SCAN or might become so, with any other spin that lay lowest in PBEsol but that neither of the two could hold, and the hybrid hasn't tested any other charge. The valence-band top is the perfect cell's highest level, moved by r²SCAN's step from its k-point to the true top, and the gap of 4.6 eV is HSE06's by our DFT code.", "The study in r²SCAN has these doubts. An electron traps itself beside it by 0.20 eV, and in the perfect crystal by 0.20 eV, so the defect hardly binds it, and the energy and levels at a charge of 0 aren't counted. The hybrid ran only on its structures, so a level beside a charge of 0 isn't settled here either.", "As the Fermi level rises through the gap, the defect's charge seems to go from +2 to +1, then 0. (+2/+1) lies 0.57 eV above the valence-band top and 4.01 eV below the conduction-band bottom. (+1/0) isn't settled, and came out 4.52 eV above the valence-band top and 0.06 eV below the conduction-band bottom. No negative state was found to be stable in the gap (but no starting structure put a second electron into the first one's distortion).", "Counting from the valence-band top, the study from r²SCAN's energies, in the same gap, has (+2/+1) at 1.04 eV; (+1/0) at 4.38 eV. That study's energy at a charge of 0 isn't plain r²SCAN's, whose self-interaction tends to spread a carrier. The trapped electron's energy is taken from its orbital, as calculated in the same structure without that carrier. Not all of that study's levels are settled.", "At a charge of +1, it has 6 O at 2.12 to 2.15 Å, where La had 6 O at 2.39 Å. At a charge of 0, with one unpaired electron and 84% of the atoms' spin on one Nb, it has 6 O at 2.08 to 2.18 Å, where La had 6 O at 2.39 Å. At a charge of +2, with one unpaired electron and 62% of the atoms' spin on four O, it has 6 O at 2.10 to 2.15 Å, where La had 6 O at 2.39 Å.", "Where Zr has a partly filled d or f shell, its levels are less sure, since its structures and spins come from semilocal functionals, and a hybrid too can misplace such a shell. At a charge of −1 the extra electrons spread widely from each of the search's usual starting structures that settled in PBEsol, whose conduction band lies too low. A DX centre isn't ruled out."], "on_the_method": {"known_error": "Twenty donors' levels were 0.13 eV from measured ones on average, but the eight deeper than 0.1 eV were 0.3 off and the worst 1.2."}}, "run_times": {"this_property": ["Our DFT code, r²SCAN single point (10 atoms, 60 k-points): 10 s on 4 vCPUs (Intel Xeon).", "Our DFT code, HSE06 single point with band energies (10 atoms, 3×3×3 k-mesh, bands at 6 k-points): 24 s on 16 vCPUs (AMD EPYC).", "Our DFT code, r²SCAN single point with band energies (10 atoms, 5×5×5 k-mesh, bands at 4 k-points): 19 s on 4 vCPUs (Intel Xeon).", "Our DFT code, r²SCAN DFPT Γ-point phonons, permittivity and Born charges with their ground state (10 atoms, 60 k-points, further k-points of its own for the field's response): 18 s on 16 vCPUs (AMD EPYC).", "pydefect, finite-size charge corrections, 21 runs: 2 to 3 s each on 4 vCPUs, summing to 44 s.", "Its runs, timed or not, include those on the perfect crystal, and the semilocal search for the defect's structures."]}}